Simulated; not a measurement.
{"formula": "Pd2AuSe3", "space_group": "P-3m1", "property": "band gap", "method": {"name": "HSE06, without phonons or spin–orbit coupling, but for the values that name the coupling", "program": "dft", "known_error": "In our tests HSE06 closed several narrow gaps, of up to 0.3 eV, and an optical one of 0.75 eV. A zero can also be false where the real crystal has a lower symmetry."}, "notes": ["The calculation keeps the crystal's symmetry, so it could miss a gap that needs orbitals or charges to order, or atoms to pair."], "values": {"band_gap_eV": 0.0, "band_gap_with_spin_orbit_eV": 0.0}, "structure": {"cell": {"a": 7.407, "c": 5.052}, "sites": [["Pd", "1a", 0, 0, 0], ["Pd", "3e", 0.5, 0, 0], ["Au", "2d", "1/3", "2/3", 0.3569], ["Se", "6i", 0.1756, 0.8244, 0.7467]], "relaxed_in": "r²SCAN", "starting_structure": "a calculated one from the Alexandria database"}, "ground_state": {"method": "r²SCAN", "program": "dft", "energy_above_hull_meV_per_atom": 47, "band_gap_eV": 0.0, "band_gap_with_spin_orbit_eV": 0.0, "magnetic_order": "none"}, "notes_on_the_results": {"notes": ["The valence and conduction bands overlap, by at least 0.58 eV.", "When HSE06 is made self-consistent with spin–orbit coupling, any gap is still under 0.05 eV."]}, "run_times": {"this_property": ["HSE06 single point with band energies (12 atoms, 72 k-points, bands at 10 k-points): 83 s on 16 vCPUs (Intel Xeon).", "HSE06 single point (12 atoms, 72 k-points): 42 s on 16 vCPUs (Intel Xeon).", "HSE06+SOC single point with band energies (12 atoms, 72 k-points, bands at 4 k-points): 8.0 min on 32 vCPUs (Intel Xeon).", "Together these used 4.8 vCPU-hours."]}}